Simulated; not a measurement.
{"formula": "CaAl2Si2O7(OH)2·H2O", "space_group": "Cmcm", "property": "relaxed structure and ground state", "method": {"name": "rev-vdW-DF2", "program": "VASP 6.6.1", "in_general": "The crystal is relaxed with density functional theory in VASP, a plane-wave PAW code, using rev-vdW-DF2, a nonlocal van der Waals functional, with spin. DFT starts from a learned potential's guess (PET-MAD or PET-OMat) where that lies near the starting structure, and from the starting structure too where the guess goes far. A few collinear magnetic orders are tried wherever a moment survives, and the relaxation keeps the starting symmetry unless such an order lowers it. All this is at 0 K, for perfectly ordered crystals, without zero-point energy, spin–orbit coupling or a Hubbard U. VASP gives the energies, forces and stresses, and our own optimiser moves the atoms and the cell, with the stress corrected for the finite cutoff."}, "values": {"volume_Å3_per_atom": 8.99, "density_g_per_cm3": 3.06, "formation_energy_eV_per_atom": -2.486, "band_gap_eV": 5.23, "least_direct_gap_eV": 5.23, "magnetic_order": "none"}, "structure": {"cell": {"a": 5.849, "b": 8.855, "c": 13.191}, "sites": [["Ca", "4c", 0, 0.1644, 0.25], ["Al", "8d", 0.25, 0.25, 0], ["H", "8f", 0, 0.0332, 0.565], ["H", "8f", 0, 0.1644, 0.6875], ["Si", "8f", 0, 0.4827, 0.6328], ["O", "4c", 0, 0.4471, 0.25], ["O", "4c", 0, 0.8965, 0.25], ["O", "8f", 0, 0.1422, 0.5526], ["O", "8f", 0, 0.3603, 0.0642], ["O", "16h", 0.2308, 0.3818, 0.6161]], "relaxed_in": "rev-vdW-DF2", "starting_structure": "a measured one from the Crystallography Open Database", "before_relaxation": {"space_group": "Cmcm", "cell": {"a": 5.85, "b": 8.79, "c": 13.122}, "sites": [["Ca", "4c", 0, 0.1667, 0.25], ["Al", "8d", 0.25, 0.25, 0], ["H", "8f", 0, 0.0383, 0.561], ["H", "8f", 0, 0.1623, 0.6886], ["Si", "8f", 0, 0.4807, 0.6328], ["O", "4c", 0, 0.4504, 0.25], ["O", "4c", 0, 0.8899, 0.25], ["O", "8f", 0, 0.1382, 0.5477], ["O", "8f", 0, 0.3629, 0.0648], ["O", "16h", 0.2273, 0.3785, 0.617]]}}, "measured": ["Measured at 295 K: a = 5.850 Å, b = 8.790 Å and c = 13.122 Å (Kolesov et al., European Journal of Mineralogy, 2007; COD 9010839). The relaxed volume is 1.2% larger. In the measured cell, the relaxed fractional coordinates put every atom within 0.08 Å of its measured place."], "notes_on_the_results": {"notes": ["Relaxed CaAl₂Si₂O₇(OH)₂·H₂O: space group Cmcm, 38 atoms in the primitive cell, 8.99 Å³ per atom, 3.06 g/cm³", "Neighbours: Ca has 8 O (6 at 2.37 to 2.50 and 2 at 3.00 Å) [4 more O at 3.50 to 3.57 Å]. Al has 6 O (2 at 1.88, 2 at 1.93 and 2 at 1.95 Å) [AlO₆ octahedron, angles 80 to 100°]. H1 has 1 O at 0.98 Å, and faces 2 O at 2.18 Å (O–H···O 131°). H2 has 1 O at 0.99 Å, and faces 1 O at 1.79 Å (O–H···O 140°). Si has 4 O (2 at 1.63, 1 at 1.66 and 1 at 1.67 Å) [SiO₄ tetrahedron, angles 101 to 113°]. O1 has 2 Si at 1.67 Å (136° apart) and 1 Ca at 2.50 Å. O2 has 2 H at 0.99 Å (114° apart) and 1 Ca at 2.37 Å. O3 has 1 H at 0.98 Å and 2 Al at 1.88 Å (Al–O–Al 102°). O4 has 1 Si at 1.66 Å, 2 Al at 1.95 Å and 1 Ca at 3.00 Å. O5 has 1 Si at 1.63 Å, 1 Al at 1.93 Å (Si–O–Al 119°) and 1 Ca at 2.40 Å. The shortest Al–Al distance is 2.92 Å, Al–Si 3.07 Å, Si–Si 3.09 Å, Ca–Si 3.49 Å and Ca–Al 3.69 Å.", "Formation energy: −2.486 eV per atom, from fcc Ca (space group Fm-3m), fcc Al (space group Fm-3m), H₂ molecules, Si (space group Fd-3m) and O₂ molecules.", "Magnetism: no moments survive from a start with parallel spins.", "Band gap (rev-vdW-DF2): 5.23 eV, direct, at Γ."]}, "run_times": {"this_calculation": ["The learned potential PET-MAD, first guess at the structure, which DFT may not use (38 atoms): 12 s on 4 vCPUs (Intel Xeon).", "VASP, rev-vdW-DF2 single point, 2 runs (38 atoms): 69 s (16 k-points, spin-polarised, light settings) and 98 s (64 k-points) on 32 vCPUs.", "The learned potential PET-OMat, finite-difference Hessian to precondition DFT's relaxation (38 atoms): 12 s on 4 vCPUs (Intel Xeon).", "VASP, rev-vdW-DF2 relaxation (38 atoms, 16 k-points, 4 steps): 3.0 min on 32 vCPUs (AMD EPYC).", "VASP, rev-vdW-DF2 single point with band energies (38 atoms, 32 k-points, bands at 62 k-points): 3.1 min on 32 vCPUs (AMD EPYC).", "Together these used 4.8 vCPU-hours."]}}